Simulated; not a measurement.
{"formula": "MgCrBO4", "space_group": "Pnma", "property": "phonon spectrum", "method": {"name": "harmonic phonons by finite displacements in r²SCAN+U", "program": "The DFT code for the forces and phonopy 4.13 for the interpolation, with our own scripts for the force constants and sums", "known_error": "In our tests of r²SCAN on magnetic insulators, mostly with a U, the highest optical frequency at Γ, without any longitudinal shift, was typically 1% from the measured one and at worst 35% (17 crystals), and the entropy, which lacks the spins' part, up to 22% too low (4)."}, "notes": ["The force constants are from frozen waves at 8 distinct wavevectors, on a superlattice that is at least 8 Å across.", "The LO–TO splitting is from Born charges and ε∞ found by perturbation theory with PBEsol+U, on the crystal as relaxed in PBEsol+U, with a U of 2.8 eV on Cr, so the longitudinal modes and the highest frequency are less sure than the rest.", "The optical frequencies at Γ are without the shift of the longitudinal modes.", "On a superlattice under 10 Å across the displacements may be off by 5% or more, since it has few of the long waves on which they rest.", "The sums over the modes are given whether or not the crystal survives to each temperature, and leave out anharmonicity, thermal expansion and the spins' part.", "An instability between the calculated wavevectors could be missed, as could a weak one to a uniform strain.", "The Debye temperature is that of a Debye spectrum with the same mean frequency, and can lie far from the usual one, which rests on the sound waves.", "The dispersion's lines are in the reciprocal axes of the conventional cell, and run from Γ up to the wave that doubles the primitive cell. A point with * is interpolated, which is least sure for the lowest branches, and can make a real mode imaginary. At ζ = 0 the longitudinal modes have their shift for that direction. On a superlattice under 10 Å across, a low mode with * can be off by half or more, as one was in our test of HfVGe.", "Wavevectors q are in the reciprocal axes of the conventional cell.", "The remaining notes are on the crystal's structure and ground state.", "In our tests on oxides, the gap in r²SCAN with a U missed measured ones by 0.5 eV on average, and was about as often too wide as too narrow.", "r²SCAN+U can choose the wrong magnetic order, or give one to a crystal that really has none."], "structure": {"cell": {"a": 9.939, "b": 5.792, "c": 4.424}, "sites": [["Mg", "4c", 0.2244, 0.25, 0.4886], ["Cr", "4a", 0, 0, 0], ["B", "4c", 0.4088, 0.25, 0.9162], ["O", "4c", 0.0509, 0.25, 0.7268], ["O", "4c", 0.4124, 0.25, 0.245], ["O", "8d", 0.1544, 0.5437, 0.2786]], "relaxed_in": "r²SCAN+U (U = 1 eV on Cr)", "starting_structure": "a guess, made by putting other elements into another crystal's structure, and relaxing or resizing it with learned potentials"}, "values": {"has_imaginary_modes": false, "highest_frequency_cm-1": 1143, "optical_frequencies_at_gamma_cm-1": [118, 138, 195, 208, 210, 226, 232, 265, 265, 275, 277, 286, 292, 294, 295, 300, 314, 315, 323, 370, 371, 372, 383, 384, 386, 391, 403, 410, 411, 413, 414, 434, 434, 441, 449, 452, 452, 460, 460, 494, 495, 495, 498, 510, 513, 534, 537, 539, 540, 544, 550, 560, 565, 608, 612, 632, 633, 637, 657, 684, 684, 713, 714, 755, 760, 764, 786, 795, 804, 848, 854, 859, 892, 915, 921, 938, 970, 991, 992, 993, 1002], "highest_longitudinal_frequency_at_gamma_cm-1": 1135, "frequencies_at_zone_boundary_cm-1": {"q = (1/2, 0, 0)": [77, 77, 87, 87, 128, 128, 213, 213, 246, 246, 267, 267, 269, 269, 275, 275, 296, 296, 308, 308, 327, 327, 369, 369, 380, 380, 390, 390, 403, 403, 404, 404, 418, 418, 438, 438, 450, 450, 452, 452, 483, 483, 494, 494, 497, 497, 524, 524, 535, 535, 544, 544, 552, 552, 563, 563, 612, 612, 635, 635, 645, 645, 684, 684, 714, 714, 760, 760, 773, 773, 809, 809, 853, 853, 902, 902, 917, 917, 958, 958, 992, 992, 1003, 1003], "q = (0, 1/2, 0)": [141, 141, 163, 163, 172, 172, 206, 206, 216, 216, 226, 226, 260, 260, 291, 291, 308, 308, 313, 313, 341, 341, 354, 354, 367, 367, 390, 390, 396, 396, 407, 407, 414, 414, 418, 418, 450, 450, 457, 457, 479, 479, 485, 485, 498, 498, 511, 511, 533, 533, 541, 541, 552, 552, 560, 560, 615, 615, 641, 641, 674, 674, 694, 694, 737, 737, 738, 738, 778, 778, 797, 797, 841, 841, 842, 842, 969, 969, 985, 985, 994, 994, 1005, 1005], "q = (1/2, 1/2, 0)": [147, 147, 147, 147, 186, 186, 186, 186, 230, 230, 230, 230, 280, 280, 280, 280, 304, 304, 304, 304, 343, 343, 343, 343, 382, 382, 382, 382, 400, 400, 400, 400, 419, 419, 419, 419, 451, 451, 451, 451, 486, 486, 486, 486, 505, 505, 505, 505, 537, 537, 537, 537, 556, 556, 556, 556, 626, 626, 626, 626, 685, 685, 685, 685, 738, 738, 738, 738, 788, 788, 788, 788, 842, 842, 842, 842, 978, 978, 978, 978, 997, 997, 997, 997], "q = (1/2, 0, 1/2)": [169, 169, 176, 176, 203, 203, 224, 224, 230, 230, 242, 242, 242, 242, 288, 288, 300, 300, 315, 315, 317, 317, 341, 341, 341, 341, 366, 366, 383, 383, 393, 393, 393, 393, 419, 419, 443, 443, 462, 462, 484, 484, 491, 491, 500, 500, 504, 504, 546, 546, 555, 555, 567, 567, 595, 595, 610, 610, 619, 619, 650, 650, 670, 670, 694, 694, 750, 750, 790, 790, 792, 792, 860, 860, 871, 871, 918, 918, 938, 938, 1019, 1019, 1134, 1134], "q = (0, 0, 1/2)": [173, 173, 176, 176, 203, 203, 220, 220, 228, 228, 237, 237, 246, 246, 285, 285, 300, 300, 308, 308, 329, 329, 339, 339, 351, 351, 367, 367, 374, 374, 392, 392, 393, 393, 419, 419, 440, 440, 469, 469, 483, 483, 489, 489, 500, 500, 506, 506, 546, 546, 554, 554, 567, 567, 596, 596, 607, 607, 623, 623, 648, 648, 671, 671, 694, 694, 749, 749, 783, 783, 800, 800, 855, 855, 875, 875, 918, 918, 938, 938, 1019, 1019, 1134, 1134], "q = (0, 1/2, 1/2)": [188, 188, 196, 196, 223, 223, 225, 225, 226, 226, 236, 236, 267, 267, 285, 285, 285, 285, 315, 315, 337, 337, 340, 340, 343, 343, 347, 347, 378, 378, 391, 391, 396, 396, 405, 405, 454, 454, 458, 458, 482, 482, 486, 486, 499, 499, 511, 511, 544, 544, 549, 549, 594, 594, 604, 604, 604, 604, 620, 620, 650, 650, 651, 651, 711, 711, 721, 721, 782, 782, 801, 801, 849, 849, 865, 865, 946, 946, 949, 949, 1060, 1060, 1063, 1063], "q = (1/2, 1/2, 1/2)": [188, 188, 188, 188, 224, 224, 224, 224, 234, 234, 234, 234, 274, 274, 274, 274, 306, 306, 306, 306, 336, 336, 336, 336, 346, 346, 346, 346, 384, 384, 384, 384, 401, 401, 401, 401, 456, 456, 456, 456, 482, 482, 482, 482, 506, 506, 506, 506, 547, 547, 547, 547, 599, 599, 599, 599, 613, 613, 613, 613, 650, 650, 650, 650, 715, 715, 715, 715, 794, 794, 794, 794, 856, 856, 856, 856, 948, 948, 948, 948, 1062, 1062, 1062, 1062]}, "dispersion_cm-1": {"(ζ, 0, 0)": {"ζ = 0": [0, 0, 0, 118, 139, 195, 208, 210, 226, 232, 265, 265, 275, 277, 286, 292, 294, 295, 300, 314, 315, 326, 370, 371, 372, 383, 384, 391, 392, 403, 411, 413, 414, 434, 434, 441, 449, 449, 452, 452, 460, 493, 494, 495, 495, 498, 513, 534, 537, 537, 540, 544, 550, 559, 560, 565, 608, 612, 632, 633, 637, 660, 683, 684, 713, 715, 755, 760, 764, 786, 804, 811, 848, 859, 892, 908, 915, 921, 938, 970, 991, 992, 1002, 1002], "ζ = 1/4*": [40, 45, 67, 106, 122, 176, 206, 222, 225, 244, 261, 266, 271, 277, 284, 285, 289, 301, 301, 312, 320, 328, 369, 370, 375, 382, 387, 391, 395, 402, 407, 415, 417, 420, 435, 441, 449, 450, 452, 454, 471, 490, 494, 495, 496, 497, 516, 531, 536, 536, 541, 546, 548, 557, 561, 565, 610, 612, 633, 636, 637, 655, 684, 684, 714, 715, 757, 763, 764, 782, 806, 810, 850, 857, 894, 912, 913, 917, 946, 967, 991, 992, 1002, 1003], "ζ = 1/2": [77, 77, 87, 87, 128, 128, 213, 213, 246, 246, 267, 267, 269, 269, 275, 275, 296, 296, 308, 308, 327, 327, 369, 369, 380, 380, 390, 390, 403, 403, 404, 404, 418, 418, 438, 438, 450, 450, 452, 452, 483, 483, 494, 494, 497, 497, 524, 524, 535, 535, 544, 544, 552, 552, 563, 563, 612, 612, 635, 635, 645, 645, 684, 684, 714, 714, 760, 760, 773, 773, 809, 809, 853, 853, 902, 902, 917, 917, 958, 958, 992, 992, 1003, 1003]}, "(0, ζ, 0)": {"ζ = 0": [0, 0, 0, 118, 138, 195, 208, 210, 226, 232, 265, 265, 275, 277, 292, 294, 295, 295, 300, 314, 315, 323, 370, 371, 372, 383, 384, 386, 391, 403, 410, 411, 413, 423, 434, 434, 441, 449, 452, 460, 460, 482, 494, 495, 498, 510, 513, 526, 534, 537, 539, 540, 544, 550, 559, 576, 608, 612, 633, 637, 657, 660, 683, 684, 713, 714, 755, 760, 764, 786, 795, 804, 848, 854, 859, 915, 921, 938, 970, 991, 992, 993, 1001, 1002], "ζ = 1/4*": [70, 87, 124, 149, 159, 167, 194, 203, 235, 239, 257, 259, 263, 278, 281, 285, 292, 292, 318, 319, 321, 330, 355, 356, 380, 380, 387, 394, 398, 401, 405, 412, 416, 418, 419, 425, 439, 453, 457, 459, 466, 481, 491, 495, 496, 505, 512, 513, 533, 537, 540, 541, 548, 550, 558, 570, 602, 621, 628, 653, 664, 668, 682, 694, 720, 722, 750, 757, 765, 785, 790, 805, 846, 847, 847, 867, 955, 957, 980, 989, 993, 995, 997, 1005], "ζ = 1/2": [141, 141, 163, 163, 172, 172, 206, 206, 216, 216, 226, 226, 260, 260, 291, 291, 308, 308, 313, 313, 341, 341, 354, 354, 367, 367, 390, 390, 396, 396, 407, 407, 414, 414, 418, 418, 450, 450, 457, 457, 479, 479, 485, 485, 498, 498, 511, 511, 533, 533, 541, 541, 552, 552, 560, 560, 615, 615, 641, 641, 674, 674, 694, 694, 737, 737, 738, 738, 778, 778, 797, 797, 841, 841, 842, 842, 969, 969, 985, 985, 994, 994, 1005, 1005]}, "(0, 0, ζ)": {"ζ = 0": [0, 0, 0, 118, 138, 196, 208, 210, 226, 232, 265, 265, 275, 277, 286, 292, 294, 300, 301, 314, 315, 323, 370, 371, 372, 383, 384, 386, 391, 403, 410, 411, 413, 414, 434, 441, 449, 452, 452, 460, 460, 476, 494, 495, 495, 498, 510, 516, 534, 537, 539, 540, 550, 559, 565, 580, 608, 612, 632, 637, 654, 657, 683, 684, 714, 723, 755, 760, 764, 786, 795, 804, 848, 854, 859, 892, 921, 928, 938, 970, 992, 993, 1002, 1135], "ζ = 1/4*": [100, 111, 149, 161, 185, 186, 209, 214, 223, 243, 247, 258, 267, 274, 286, 288, 294, 298, 299, 305, 325, 337, 337, 349, 361, 374, 379, 380, 386, 387, 390, 397, 407, 411, 417, 430, 432, 435, 460, 463, 465, 479, 487, 491, 502, 503, 508, 513, 548, 548, 550, 555, 556, 570, 578, 594, 613, 613, 628, 635, 641, 644, 678, 681, 698, 706, 737, 760, 775, 786, 798, 799, 852, 854, 863, 901, 901, 924, 931, 960, 1008, 1015, 1070, 1142], "ζ = 1/2": [173, 173, 176, 176, 203, 203, 220, 220, 228, 228, 237, 237, 246, 246, 285, 285, 300, 300, 308, 308, 329, 329, 339, 339, 351, 351, 367, 367, 374, 374, 392, 392, 393, 393, 419, 419, 440, 440, 469, 469, 483, 483, 489, 489, 500, 500, 506, 506, 546, 546, 554, 554, 567, 567, 596, 596, 607, 607, 623, 623, 648, 648, 671, 671, 694, 694, 749, 749, 783, 783, 800, 800, 855, 855, 875, 875, 918, 918, 938, 938, 1019, 1019, 1134, 1134]}}, "density_of_states": {"bin_width_cm-1": 100, "percent_of_modes": [1, 6, 14, 17, 15, 14, 10, 9, 5, 5, 4, 1]}, "mean_frequency_cm-1": 518, "mean_frequency_by_element_cm-1": {"Mg": 329, "Cr": 330, "B": 805, "O": 541}, "debye_temperature_of_the_mean_frequency_K": 994, "widest_gap_cm-1": 29, "branch_groups": [{"branches": 72, "range_cm-1": [0, 811], "kinetic_energy_percent": {"O": 61, "Mg": 17, "Cr": 16}}, {"branches": 12, "range_cm-1": [840, 1143], "kinetic_energy_percent": {"B": 64, "O": 34}}], "zero_point_energy_meV_per_atom": 96.4, "vibrational_free_energy_meV_per_atom": {"50 K": 96, "100 K": 96, "200 K": 92, "298 K": 84, "600 K": 27, "1000 K": -100}, "vibrational_entropy_J_per_K_mol_atoms": {"50 K": 0.2, "100 K": 1.4, "200 K": 6.0, "298 K": 11.2, "600 K": 24.4, "1000 K": 36.0}, "isochoric_heat_capacity_J_per_K_mol_atoms": {"50 K": 0.6, "100 K": 3.5, "200 K": 10.5, "298 K": 15.4, "600 K": 21.6, "1000 K": 23.6}, "isochoric_specific_heat_at_298_K_J_per_g_K": 0.713, "mean_on_site_force_constant_N_per_m": {"Mg": 170, "Cr": 415, "B": 454, "O": 313}, "rms_displacement_along_one_axis_at_298_K_Å": {"Mg": 0.066, "Cr": 0.054, "B": 0.061, "O": 0.062}, "rms_displacement_along_one_axis_at_0_K_Å": {"Mg": 0.048, "Cr": 0.035, "B": 0.049, "O": 0.049}, "rms_displacement_by_axis_at_298_K_Å": {"Mg": {"a": 0.062, "b": 0.068, "c": 0.068}, "Cr": {"a": 0.058, "b": 0.052, "c": 0.051}, "B": {"a": 0.065, "b": 0.062, "c": 0.055}, "O": {"a": 0.066, "b": 0.062, "c": 0.06}}}, "ground_state": {"method": "r²SCAN+U", "program": "dft", "energy_above_hull_meV_per_atom": 0, "magnetic_order": "antiferromagnetic"}, "notes_on_the_results": {"notes": ["The zone's boundary is listed only where a wave doubles the cell. The softest mode there has 42% of its kinetic energy on O, 38% on Cr and 13% on Mg, and moves the atoms mostly along b.", "The forces are those of its calculated antiferromagnetic order at 0 K."]}, "run_times": {"this_property": ["r²SCAN+U single point, 113 runs (spin-polarised): from 16 s (28 atoms, 48 k-points) to 58 s (56 atoms, 24 k-points) on 16 vCPUs, summing to 59 min.", "PBEsol+U single point (28 atoms, 40 k-points, spin-polarised): 19 s on 4 vCPUs (AMD EPYC).", "PBEsol+U single point (28 atoms, 150 k-points, spin-polarised): 17 s on 16 vCPUs (AMD EPYC).", "PBEsol+U relaxation (28 atoms, 40 k-points, spin-polarised, 5 steps): 14 s on 16 vCPUs (AMD EPYC).", "PBEsol+U single point with band energies, 3 runs (28 atoms, 150 k-points, spin-polarised): from 18 s (bands at 17 k-points) to 35 s (bands at 109 k-points) on 16 vCPUs (AMD EPYC), summing to 73 s.", "PBEsol+U DFPT permittivity and Born charges with their ground state (28 atoms, 40 k-points, further k-points of its own for the field's response, spin-polarised): 49 s on 16 vCPUs (AMD EPYC).", "phonopy, phonon spectrum and thermal properties from given force constants (28 atoms): 7 s on 4 vCPUs (AMD EPYC).", "phonopy, phonon density of states from given force constants (28 atoms): 3 s on 4 vCPUs (AMD EPYC).", "phonopy, phonon dispersion from given force constants (28 atoms): 2 s on 4 vCPUs (AMD EPYC).", "Together these used 16 vCPU-hours."]}}